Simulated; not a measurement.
{"formula": "Rb3CePm2Se6", "space_group": "C2/m", "property": "magnetic ground state among collinear orders", "method": {"name": "r²SCAN+rVV10", "program": "our DFT code", "known_error": "On compounds of Ce, Yb and the actinides in our tests, it told rightly whether a magnet has a net moment or is an antiferromagnet in 29 of 41, and gave moments to 30 of 43 that have no magnetic order. Its competing phases and elements may have used any of our builds. Put on one zero, their energies agreed within 0.13 meV per atom in nine of ten, but about one magnetic run in fifty ended in another state."}, "notes": ["The moments are spins alone, and a site's is that within a sphere whose radius is about 0.4 of its atom's shortest bond.", "Pm is calculated as trivalent, with its 4f electrons held in the core, so their moment and levels are left out. Its PAW file is pslibrary's, regenerated with an added f projector that was set by agreement with VASP.", "r²SCAN leaves the 4f electron of trivalent Ce at the Fermi level, which can make an insulator a metal. A partly filled 4f shell has several states in r²SCAN, and a calculation can end in one that is up to 0.1 eV per atom above the lowest.", "The moment on Ce is the spin alone, without the orbital moment, which opposes the spin and is usually larger."], "caution": "Some of these results are doubtful; see the notes after them.", "structure": {"cell": {"a": 7.509, "b": 13.005, "c": 8.286, "beta": 107.58}, "sites": [["Rb", "2a", 0, 0, 0], ["Rb", "4g", 0, 0.3339, 0], ["Ce", "2d", 0, 0.5, 0.5], ["Pm", "4h", 0, 0.1667, 0.5], ["Se", "4i", 0.231, 0, 0.7024], ["Se", "8j", 0.2358, 0.3318, 0.7026]], "relaxed_in": "r²SCAN+rVV10", "starting_structure": "a calculated one from the Alexandria database"}, "values": {"magnetic_order_without_the_4f_moments_of_Pm": "ferromagnetic", "kind_of_order_is_decided_in_this_method": false, "net_moment_without_the_4f_moments_of_Pm_μB_per_formula_unit": 1.0, "magnetisation_without_the_4f_moments_of_Pm_T": 0.03, "site_moments_without_the_4f_moments_of_Pm_μB": {"Ce": 1.01}, "list_of_orders": [{"order": "spins opposed in none of the Ce–Ce pairs at 7.51 Å and all at 8.29 Å", "energy_meV_per_magnetic_atom": 0.0}, {"order": "parallel spins", "energy_meV_per_magnetic_atom": 0}, {"order": "spins opposed in all of the Ce–Ce pairs at 7.51 Å and all at 8.29 Å", "energy_meV_per_magnetic_atom": 0.2}, {"order": "spins opposed in all of the Ce–Ce pairs at 7.51 Å and none at 8.29 Å", "energy_meV_per_magnetic_atom": 0.2}]}, "ground_state": {"method": "r²SCAN+rVV10", "program": "our DFT code", "energy_above_hull_meV_per_atom": 0}, "notes_on_the_results": {"notes": ["By their coarse meshes of k-points, the list's energies can be several meV off.", "The magnetic order is undecided, since the lowest states are too close to rank with confidence. One of them has opposed spins and no net moment, and the values are for another. The spins lie 7.5 Å or more apart and hardly couple, so they would be paramagnetic at all but the lowest temperatures.", "This is the lowest state found from seven collinear starts. The list's distances and energies, per Ce, are from rougher runs with fewer k-points, on the structure relaxed from parallel spins. The list leaves out further states, from +0.5 up.", "Beside the open 4f shell of trivalent Ce, the gap in r²SCAN+rVV10 usually opens at the 4f levels, and one of this size was typically a third of HSE06's in our tests."]}}